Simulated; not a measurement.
{"formula": "BaFe2S4", "space_group": "I4/m", "property": "Bader charges", "method": {"name": "r²SCAN, with Bader's analysis of the density", "program": "our DFT code", "known_error": "In our tests on over 100 crystals, our DFT code's and VASP's mean charges of an element differed by 0.01 e in the median, and by about 0.3 e at most, in perchlorates, where our DFT code's match a calculation with all the electrons."}, "notes": ["A Bader charge is not an oxidation state: in a salt it's usually smaller, and in an alloy it also counts how the atoms share the space.", "Our own script averages the atoms' charges, and gives any maximum of the density on a bond between two like atoms of a non-metal or metalloid to those atoms.", "The remaining notes are on the crystal's structure and ground state.", "A real form can lie above another if it is made at high pressure or temperature. DFT can also misrank two forms, as r²SCAN puts rutile above anatase, and hcp Co above bcc.", "r²SCAN can choose the wrong magnetic order, or give one to a crystal that really has none."], "caution": "The crystal's structure or ground state is in some doubt; see the notes after the results.", "values": {"mean_charges_e": {"Ba": 1.59, "Fe": 1.07, "S": -0.93}, "mean_basin_volumes_Å3": {"Ba": 28.1, "Fe": 11.1, "S": 27.6}}, "structure": {"cell": {"a": 7.752, "c": 5.351}, "sites": [["Ba", "2a", 0, 0, 0], ["Fe", "4d", 0, 0.5, 0.25], ["S", "8h", 0.1945, 0.3801, 0]], "relaxed_in": "r²SCAN", "starting_structure": "a calculated one from the Materials Project"}, "ground_state": {"method": "r²SCAN", "program": "our DFT code", "energy_above_hull_meV_per_atom": 9, "magnetic_order": "antiferromagnetic"}, "notes_on_the_results": {"notes": ["The remaining notes are on the crystal's structure and ground state.", "The crystal lies 9 meV per atom above another structure of this formula, one from the Materials Project in space group I422.", "Without a U, the gap in r²SCAN of a compound with moments on an open d shell can be several times too narrow."]}, "run_times": {"this_property": ["Our DFT code, r²SCAN single point with Bader charges (7 atoms, 256 k-points, spin-polarised): 23 s on 4 vCPUs (AMD EPYC)."]}}